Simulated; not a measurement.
{"formula": "FeSiO3", "space_group": "Pbca", "property": "the elastic constants, and the bulk, shear and Young's moduli", "method": {"name": "small strains, starting from the crystal as relaxed in rev-vdW-DF2", "program": "VASP 6.6.1", "run_in": "rev-vdW-DF2", "as_run": ["VASP strained the relaxed crystal, in rev-vdW-DF2."], "in_general": "The cell is strained slightly along each independent direction, its atoms are relaxed, and the elastic constants are read from the stresses, in the ground state's own method and magnetic order. The moduli are Hill's means for a dense polycrystal at 0 K. They say how a perfect crystal gives at first, and nothing of when it yields or breaks. Our DFT code, VASP or ABINIT gives the forces and stresses, and our own scripts fit the constants to them. Outside our DFT code they also relax the atoms, and they correct VASP's stress for its cutoff.", "caveats": ["The ground state's runs didn't search the filling of the open d or f shell, so a state of lower energy, perhaps with a gap, may have been missed."]}, "notes": ["VASP strained the relaxed crystal, in rev-vdW-DF2."], "structure": {"cell": {"a": 5.313, "b": 19.046, "c": 8.776}, "sites": [["Fe", "8c", 0.0884, 0.1249, 0.1742], ["Fe", "8c", 0.0926, 0.1228, 0.4606], ["Si", "8c", 0.096, 0.7205, 0.6594], ["Si", "8c", 0.2104, 0.0329, 0.8372], ["O", "8c", 0.1053, 0.6931, 0.161], ["O", "8c", 0.1186, 0.6854, 0.4912], ["O", "8c", 0.0773, 0.5571, 0.7096], ["O", "8c", 0.1607, 0.193, 0.7576], ["O", "8c", 0.2128, 0.5687, 0.9986], ["O", "8c", 0.2094, 0.5538, 0.338]], "relaxed_in": "rev-vdW-DF2", "starting_structure": "a measured one from the Crystallography Open Database"}, "values": {"bulk_modulus_in_GPa": null, "shear_modulus_in_GPa": null, "Young's_modulus_in_GPa": null}, "notes_on_the_results": {"notes": ["Stiffness: no result. A strained cell's calculation didn't finish."]}, "run_times": {"this_calculation": ["The learned potential PET-OMat, finite-difference Hessian to precondition DFT's relaxation (80 atoms): 37 s on 4 vCPUs (Intel Xeon).", "VASP, rev-vdW-DF2 relaxation in a fixed cell for the elastic constants, unfinished (80 atoms, 162 k-points, spin-polarised): 5.0 h on 32 vCPUs (AMD EPYC).", "Together these used 160 vCPU-hours."]}}